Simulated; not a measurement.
{"formula": "AmSn(PO4)2", "space_group": "C2/m", "property": "band gap", "method": {"name": "HSE06, without phonons or spin–orbit coupling", "program": "our DFT code", "known_error": "We have no test on such magnets, and in our tests on four magnetic dioxides of actinides HSE06 missed the measured gap by 0.3 eV on average."}, "notes": ["The least direct gap is taken within one spin.", "With americium this gap may depend on the code: in our one test, of its diiodide, VASP's was 0.4 eV narrower than our DFT code's.", "HSE06 with spin–orbit coupling isn't set up here for magnets.", "Spin–orbit coupling, which is left out, splits a partly filled f shell, and may change this gap markedly.", "Coordinates of k are in the reciprocal axes of the conventional cell.", "The remaining notes are on the crystal's structure and ground state.", "Nearly all the compounds of Am from which the hull is built are copies of like elements' compounds, so a missing competing phase is likelier than usual.", "A partly filled 5f shell has several states in r²SCAN, and a calculation can end in one that is up to 0.1 eV per atom above the lowest, with another gap and another ranking of the magnetic orders. In our tests against measurement, r²SCAN bound trivalent americium too weakly, by about 0.8 eV for each Am atom, and tetravalent by 0.4. So it can make americium divalent where it really isn't.", "The ground state's moments on americium are the spins alone, without the orbital moments that spin–orbit coupling brings. In trivalent americium, the usual kind, the orbital moment cancels the spin, so americium may really have no moment.", "r²SCAN can give a metal moments that are too large, or that the real one lacks, and can choose the wrong order."], "caution": "The crystal's structure or ground state is in some doubt; see the notes after the results.", "values": {"band_gap_eV": 0.92, "gap_type": "indirect", "valence_top_at": "zone-boundary point k = (0.5, 0.5, −0.5)", "conduction_bottom_at": "Γ", "least_direct_gap_eV": 0.98, "least_direct_gap_at": "Γ", "band_gap_with_spin_orbit_eV": null}, "structure": {"cell": {"a": 8.096, "b": 5.263, "c": 7.601, "beta": 93.61}, "sites": [["Am", "2a", 0, 0, 0], ["Sn", "2c", 0, 0, 0.5], ["P", "4i", 0.3691, 0, 0.7181], ["O", "4i", 0.2456, 0, 0.5576], ["O", "4i", 0.3009, 0, 0.8984], ["O", "8j", 0.0201, 0.2592, 0.2977]], "relaxed_in": "r²SCAN", "starting_structure": "a guess, made by putting other elements into another crystal's structure, with its cell estimated from like compounds, by learned potentials and a fit to DFT's volumes"}, "ground_state": {"method": "r²SCAN", "program": "our DFT code", "energy_above_hull_meV_per_atom": 101, "band_gap_eV": 0.0, "band_gap_with_spin_orbit_eV": 0.0, "magnetic_order": "ferromagnetic", "kind_of_order_is_decided_in_this_method": false}, "notes_on_the_results": {"notes": ["Both edges belong to the majority spin.", "The structure was relaxed as a metal's, since r²SCAN leaves it no gap.", "The remaining notes are on the crystal's structure and ground state.", "Another structure of this formula, one built by analogy with a form of SrSnP₂O₈, in space group C2/c, lies 8 meV per atom below the crystal.", "The magnetic order is undecided, since the lowest states are too close to rank with confidence.", "r²SCAN puts the filled 5f levels of americium too high and the empty ones too low, which can close a gap, and then makes its magnetic order unreliable. Such salts are usually insulators, so the real crystal may well have a gap.", "Spin–orbit coupling takes the ground state's density of states at the Fermi level from 0.14 to 0.01 per eV per atom."]}, "run_times": {"this_property": ["Our DFT code, HSE06 single point with band energies, 2 runs (12 atoms, 108 k-points, spin-polarised): 2.2 min (bands at 5 k-points) and 3.9 min (bands at 6 k-points) on 16 vCPUs.", "Our DFT code, PBEsol+U single point (12 atoms, 18 k-points, spin-polarised): 9 s on 4 vCPUs (Intel Xeon).", "Our DFT code, HSE06 single point (12 atoms, 108 k-points, spin-polarised): 2.5 min on 16 vCPUs (Intel Xeon).", "Together these used 2.3 vCPU-hours."]}}